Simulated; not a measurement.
{"formula": "HgSe", "space_group": "F-43m", "property": "sound speeds, the Debye temperature, and rough estimates of the thermal conductivity", "method": {"name": "Christoffel's equation for sound, starting from the crystal as relaxed in OFR2", "program": "VASP 6.6.1", "run_in": "OFR2", "by_quantity": ["Debye temperature, longitudinal speed of sound, transverse speed of sound: OFR2, from the elastic constants"], "in_general": "The elastic constants, from strained cells in the ground state's own method, give the speeds and the Debye temperature. Cahill's model gives the conductivity of a glass, and Slack's formula a rough one for the crystal, with no scattering calculated and the anharmonicity guessed from Poisson's ratio. In our test on 51 measured crystals, with r²SCAN's elastic constants, Slack's was typically off by a factor of 2.6, either way. The ground state's own program gives the stresses. Our own scripts fit the elastic constants to them, and apply the published formulas."}, "values": {"longitudinal_sound_speed_of_a_polycrystal_in_km/s": 2.92, "shear_sound_speed_of_a_polycrystal_in_km/s": 1.27, "Debye_mean_of_the_sound_speeds_in_km/s": 1.42, "highest_sound_speed_in_any_direction_in_km/s": 3.12, "lowest_sound_speed_in_any_direction_in_km/s": 0.91, "acoustic_impedance_of_a_polycrystal_in_MRayl": 23.4, "Debye_temperature_from_the_elastic_constants_in_K": 137, "least_lattice_thermal_conductivity_at_300_K_by_Cahill's_model_in_W/(m_K)": 0.32, "lattice_thermal_conductivity_at_300_K_by_Slack's_formula_in_W/(m_K)": null}, "structure": {"cell": {"a": 6.141}, "sites": [["Hg", "4a", 0, 0, 0], ["Se", "4c", 0.25, 0.25, 0.25]], "relaxed_in": "OFR2", "starting_structure": "a measured one from the Crystallography Open Database"}, "notes_on_the_results": {"notes": ["Sound, from the elastic constants by VASP's OFR2: in a polycrystal 2.92 km/s lengthwise and 1.27 in shear, from a bulk modulus of 51.1 GPa, a shear modulus of 13.0 GPa and a density of 8.02 g/cm³. Its acoustic impedance is 23.4 MRayl.", "The three waves' speeds in km/s are 2.73, 1.59 and 1.59 along a. Over all directions they range from 0.91 to 3.12.", "Debye temperature: 137 K, from a mean speed of 1.42 km/s, which is over the single crystal's directions and weights the slowest waves most.", "Cahill's model gives 0.32 W/(m K) at 300 K for the conductivity that its lattice would have as a glass, which is roughly the least that it could have.", "In OFR2 it is a metal, whose electrons carry and scatter heat, so Slack's estimate is left out."]}, "run_times": {"this_calculation": ["The learned potential PET-OMat, finite-difference Hessian to precondition DFT's relaxation, 2 runs (2 atoms): 7 to 8 s each on 4 vCPUs (AMD EPYC).", "VASP, OFR2 relaxation in a fixed cell for the elastic constants, 2 runs (2 atoms, 19×19×19 k-mesh, 3 steps): 3.5 to 4.7 min each on 32 vCPUs.", "Together these used 4.4 vCPU-hours."]}}